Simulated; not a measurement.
{"formula": "Sc2TiAuO", "space_group": "P4/mmm", "property": "magnetic ground state among collinear orders", "method": {"name": "r²SCAN", "program": "dft", "known_error": "On metals with no moment on V to Ni or in an f shell in our tests, it told rightly whether a magnet has a net moment or is an antiferromagnet in 4 of 7, gave moments to 7 of 18 that have no magnetic order, and made weak magnets' moments several times too large. Its competing phases and elements may have used any of our builds. Put on one zero, their energies agreed within 0.13 meV per atom in nine of ten, but about one magnetic run in fifty ended in another state."}, "notes": ["The moments are spins alone, and a site's is that within a sphere whose radius is about 0.4 of its atom's shortest bond.", "The values with spin–orbit coupling rest on a further run, with no atom moved and the spins started along c. All the others leave it out."], "caution": "Some of these results are doubtful; see the notes after them.", "values": {"magnetic_order": "antiferromagnetic", "kind_of_order_is_decided_in_this_method": true, "net_moment_μB_per_formula_unit": 0.0, "site_moments_μB": {"Ti": [0.65, -0.65]}, "with_spin_orbit": {"sizes_of_spin_moments_μB": {"Ti": 0.65}}, "without_it_on_the_same_k_points": {"sizes_of_spin_moments_μB": {"Ti": 0.64}}, "list_of_orders": [{"order": "the ground state's order (spins opposed in all of the Ti–Ti pairs at 4.15 Å and all at 4.33 Å)", "energy_meV_per_magnetic_atom": -40}, {"order": "spins opposed in all of the Ti–Ti pairs at 4.15 Å and half at 4.33 Å", "energy_meV_per_magnetic_atom": -36}, {"order": "spins opposed in all of the Ti–Ti pairs at 4.15 Å and none at 4.33 Å", "energy_meV_per_magnetic_atom": -23}, {"order": "parallel spins (0.1 μB on Ti)", "energy_meV_per_magnetic_atom": 0}]}, "structure": {"cell": {"a": 4.331, "c": 4.167}, "sites": [["Sc", "2e", 0, 0.5, 0.5], ["Ti", "1a", 0, 0, 0], ["Au", "1c", 0.5, 0.5, 0], ["O", "1b", 0, 0, 0.5]], "relaxed_in": "r²SCAN", "starting_structure": "a calculated one from the Alexandria database"}, "ground_state": {"method": "r²SCAN", "program": "dft", "energy_above_hull_meV_per_atom": 63}, "notes_on_the_results": {"notes": ["By their coarse meshes of k-points, the list's energies can be several meV off.", "Spins are opposed in all of the Ti–Ti pairs at 4.17 Å and in all at 4.33 Å. The spins form alternating (111) layers, 2.5 Å apart. The pairs that O bridges at over 140° are Ti–O–Ti at 4.17 Å (180°), all opposed. Only some starts reach its moments, and DFT often gives such a metal moments that the real one lacks, so this one's may not be real.", "This is the lowest state found from eight collinear starts. The list's distances and energies, per Ti, are from rougher runs with fewer k-points, on the structure relaxed from parallel spins. With the two compared states relaxed and with the full k-points, this state lies 48 meV per Ti below parallel spins."]}}